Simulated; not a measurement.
{"title": "Selective deposition: RuO₄ [ruthenium tetroxide] on a layer of the inhibitor SiMe₂(nOct)(NMe₂) [(dimethylamino)dimethyl(octyl)silane] on bare Ru(0001)", "layer": {"molecules_in_the_full_cell": 3, "molecules_per_nm2": 1.9, "note": "The layer is taken as given here, whether or not it would form and last at a process's temperature."}, "notation": "A star marks what is bound to the surface, and an inhibitor's group is written as its formula in square brackets.", "series": [{"series": "Selective deposition: RuO₄ [ruthenium tetroxide] on a layer of SiMe₂(nOct)(NMe₂) [(dimethylamino)dimethyl(octyl)silane] on each surface", "what_changes": "the surface"}, {"series": "Selective deposition: each precursor on a layer of SiMe₂(nOct)(NMe₂) [(dimethylamino)dimethyl(octyl)silane] on bare Ru(0001)", "what_changes": "the precursor"}, {"series": "Selective deposition: RuO₄ [ruthenium tetroxide] on a layer of each inhibitor on bare Ru(0001)", "what_changes": "the inhibitor"}], "method": {"slab": "The slab was cut from the bulk crystal, with 4 atomic layers. The lowest 2 are held at the bulk's places. Its pattern was then repeated in a wider cell. Learned potentials proposed the layer's packing. For this record DFT relaxed all but the 50 held atoms of the slab's 226 (Ru₁₀₀Si₃C₃₆H₈₄N₃), in a periodic cell of 13.49 by 13.49 Å at 120° (1.57 nm²) that is 30 Å high. Those atoms and that height are the full layer's.", "dft": "Plane-wave PAW DFT, with a cutoff of 540 eV (around which the plane waves fade out), a 2×2 mesh of k-points shifted from Γ by 0.5 and 0.5 of a step, Gaussian smearing of 0.2 eV and a dipole correction. Each gas is one molecule in a box, at the same cutoff. Structures were converged on r²SCAN+rVV10's own forces, to 0.05 eV/Å, or at worst 0.1, unless a doubt says otherwise, by our optimiser, in which a learned potential only chooses the next point. Each energy is then a single point with a search for lower electronic states, magnetic ones included. The values in optB88-vdW and rev-vdW-DF2 are such single points on r²SCAN+rVV10's structures, and not those methods' own minima or saddles.", "search": "The structures were proposed by the potential PET-MAD (PET-MAD-S 1.6, learned from r²SCAN without spin), with D3(BJ) added. For binding, the whole precursor was dropped on the layer from up to 28 starts, and the lowest were briefly annealed with the layer. A reaction's own start counts as bound too, unless the potential's way in to it has a hump that would hinder it. A lower start behind such a hump is noted, or listed as a reaction if it binds by over 1.8 eV. Each search's energies count from the lowest, in DFT, of a few forms of the layer alone, among them any lower one that it had itself made. These reactions were searched, unless a note says otherwise: the sort that is fastest on the clean face and up to two others, at the roomiest places that the layer leaves, and the likeliest of a few sorts of attack on the inhibitor. For each, the precursor was lowered into the layer from up to 28 starts, held with its bonds half made, and annealed. The lowest structures were climbed to saddles, or scanned along those bonds. Where the top was low, the precursor was also drawn back out by stages, to look for a higher point on its way in. DFT then converged the best path's top and its products, but didn't follow the path between them. A saddle has a negative curvature in DFT along the reacting bonds, and may have soft unstable motions besides. Where none was reached, the top is a structure that springs held, without the springs' energy, which can lie above or below the true saddle. Where the way in has a top too, the values are for the one whose free energy at 500 K is estimated to be higher, and each rate takes whichever is higher by its own method and temperature. A second learned potential also annealed some of the best structures, and its structure is used where DFT found that clearly lower. A lower pose or path, or another reaction altogether, may exist.", "states": "All of these are r²SCAN+rVV10's, unless a key names another method. An atom's number is its place in the cell, and a bonded neighbour is any atom within about 1.3 times the sum of the covalent radii, which at a saddle can be a mere contact. Energies count from the surface before the step, with any arriving gas far away. Atoms' moments are Hirshfeld's. The dipole is the whole cell's, and is positive where its positive end is on top. The room above a site is the mean distance to the inhibitors' nearest heavy atom from points 1.5, 3 and 4.5 Å above it, each counted up to 6 Å. Positions are those of the precursor and the atoms that hold it, with the vacuum along +z.", "rates": "Rates are by transition-state theory, from each named method's energies on r²SCAN+rVV10's structures, with a value for each temperature. The spread is the range of the methods' logarithms. rev-vdW-DF2 and optB88-vdW are close kin, so their agreement shows little. Gases are ideal, with their translation, rigid rotation, symmetry number and spin. Vibrations from the clean face are r²SCAN+rVV10's harmonic ones for the same sort of state without the inhibitor, so they leave out any entropy that crowding takes. Estimated vibrations come from a rule of ours, which turns a gas's rigid motions into soft vibrations and is fitted to calculated ones, so their prefactors are only typical ones. On 919 calculated states, most of them outside that fit, it misses the free energy's thermal part by 12% on average (about 13-fold in a rate at 280 °C), and by far more with bulky ligands, so it's shifted to match a like calculated state where there is one. Every site is taken to cover 0.2 nm², to match the calculated one, to ignore its neighbours and to trap each molecule that strikes it while it's empty. Desorption follows from that by detailed balance. “At once” marks a constant over kT/h, about 10¹³ s⁻¹, where this theory fails and no spread is given. A reaction's rate is how fast an unreacted site is converted for good, if that were its only reaction. A product can fall back until its by-product leaves, or until a further step uses it up, which is assumed to take a second. Only the time that a site spends unreacted is counted, so a rate can exceed that step's. A reaction with no barrier, whose product lies below the bound molecule, is taken straight from the gas, with no wait as that molecule, so its rate is an upper limit. The rate includes the wait for a molecule, so it can't exceed the collisions, and methods that all reach that limit may still differ on the barrier. Tunnelling, other conformers and a weakly bound molecule's free gliding are left out, so the spread isn't the whole error. These are single steps on an ideal face, and not rates of growth."}, "known_errors": ["This method's transition states missed our check against measurements: r²SCAN+rVV10 put 18 of 19, mostly of small molecules on silicon and metals, lower against the gas than experiments do, and was off by 0.38 eV on average (76% of their mean size, or 3.7 decades in a rate at 250 °C), and rev-vdW-DF2 by 0.30 eV (59%). A second check judged r²SCAN+rVV10's mean errors by pass marks that we fixed beforehand. Its measurements are mostly of small molecules, and its desorptions mostly of weakly bound ones, near 200 K. The 55 free-energy barriers to desorption from metals were 22% off, mostly too high, which passes, but is no better than guessing one value for all (rev-vdW-DF2 was 30% off, mostly too low, and misses). Without Au and Ag r²SCAN+rVV10's error is 32%, which would miss. The 31 on bare oxides and graphite were 18% off, which passes (rev-vdW-DF2 was 29% off, and misses). The 20 prefactors of desorption were 1.5 decades off, mostly too high, which only just passes, but is no better than guessing one value for all. The 16 free-energy barriers to a first reaction on metals were 26% off, mostly too low, which misses (rev-vdW-DF2 was 26% off, mostly too low, and misses). The 14 free-energy barriers to a layer's decomposition on metals were 51% off, mostly too high, which misses, and is no better than guessing one value for all (rev-vdW-DF2 was 50% off, and misses). The worst was four times too high, in a perfect layer that left its fragments no free site, and 3 more layers gave no value. The 10 chances that a precursor reacts at a collision were 4.2 decades off, too high in 8, which misses, and is no better than guessing one value for all (rev-vdW-DF2 was 4.0 decades off, too high in 8, and misses). About half of those references are our estimates from the dose that saturates a face, whereas the calculation is for its best site. The 12 chances that H₂ or CH₄ reacts at a collision with a metal were 1.6 decades off, too high in 12, which passes (rev-vdW-DF2 was 1.0 decades off, too high in 10, and passes). The 43 full layers' densities were 27% off, which misses. On metals the outcome was right for 42 of 43 molecules that react on heating, and 18 of 27 that leave whole, which misses. Another 5 of its slowest cases hadn't ended. No rate was checked for a precursor of Mo, Ru or Hf, on a native oxide, or for any precursor on a layer.", "The layer is one packing in a small periodic cell, on an ideal slab, and a missing molecule repeats in every cell. A real layer has a range of gaps, and boundaries and dirt, and can spread aside to make room. A co-reactant can also change it, as by hydrolysing a silane's remaining ligands. So these numbers don't say whether a real film grows. No barrier in a layer has been checked against a measurement.", "Forty cases on layers were searched again, from another seed and with twice the effort. In r²SCAN+rVV10, 76 bound states moved by 0.06 eV on average (5% of the binding), and three were lower by 0.2 to 0.9 eV. 126 reactions' tops moved by 0.15 eV (13% of their mean distance from the gas's level): 12 were lower by 0.2 to 1.3 eV, and 14 higher by 0.2 to 1.0. So the fastest rate at 250 °C moved over a hundredfold on 17 of 75 faces. Both searches share their potentials and their rules for sites, and can miss the same path.", "Outside the rates, energies are electronic ones, extrapolated to no smearing, with no zero-point, thermal or entropy terms and no spin–orbit coupling. They hold for this slab and coverage, and the slab's size wasn't varied for this case.", "These are calculated steps on ideal slabs, and no forecast of whether or where a film grows, even where the methods agree. A rule that we built on such steps called 22 of 50 published cases of selective deposition rightly (44%), where always saying “no selectivity” gets 25."], "doubts": ["Some of these results are doubtful; see the notes after them."], "on_the_full_layer": {"the_layer_alone": {"room_above_the_roomiest_site_Å": 3.2, "work_function_eV": 3.15, "dipole_e_Å": 1.75}, "binding": {"doubts": ["Some of these results are doubtful; see the notes after them."], "value": {"quantity": "adsorption energy of the whole precursor, which is negative where it binds", "eV": {"r²SCAN+rVV10": -1.19, "optB88-vdW": -1.36, "rev-vdW-DF2": -0.91}, "agreement": "The slab's 3 methods with dispersion agree on the sign, and span 0.45 eV, or 38% of r²SCAN+rVV10's value."}, "held_by": "the charge that it has traded with the surface, with no bond or hydrogen bond, going by distances", "shortest_distances_Å": {"its O to an inhibitor's H": 2.22}, "height_of_its_Ru_above_the_undisturbed_layer's_highest_heavy_atom_Å": -4.2, "bader_charge_of_the_bound_molecule_e": -0.73, "notes_on_the_results": {"doubts": ["The bound precursor is partly or wholly an ion, with no bond to the face or the layer. Such ions repel, so this binding holds only for about one to a cell, and doesn't show that they would fill the sites. No hybrid checked that transfer of charge, which semilocal functionals tend to overstate.", "The search moved inhibitors by up to 2.0 Å across the face, and the energies include that. No barrier to those moves was calculated, so the layer may block more than this shows."]}}, "reactions": [{"sort": "scission of its Ru–O bond", "equation": "RuO₄ → RuO₃* + O*", "outcome": "DFT converged a saddle. On the way in between the inhibitors, the potential found no hump that lay above both its own top of the reaction and a level 1.1 eV under the gas. That top lies below the bound precursor, so no barrier from there was found.", "doubts": ["Some of these results are doubtful; see the notes after them."], "values": [{"quantity": "energy of the saddle, from the layer and the gas apart", "eV": {"r²SCAN+rVV10": -5.38, "optB88-vdW": -4.84, "rev-vdW-DF2": -4.64}, "agreement": "The slab's 3 methods with dispersion agree on the sign, and span 0.74 eV, or 14% of r²SCAN+rVV10's value."}, {"quantity": "that top less the same reaction's on the clean face, each from its own reactants apart, in its own cell and at its own best site, which needn't be the same one", "eV": {"r²SCAN+rVV10": -0.11, "optB88-vdW": -0.28, "rev-vdW-DF2": -0.1}, "agreement": "The slab's 3 methods with dispersion agree on the sign, and span 0.18 eV, or 164% of r²SCAN+rVV10's value."}, {"quantity": "reaction energy with all the products on the surface, from the layer and the gas apart", "eV": {"r²SCAN+rVV10": -5.48, "optB88-vdW": -4.92, "rev-vdW-DF2": -4.7}, "agreement": "The slab's 3 methods with dispersion agree on the sign, and span 0.78 eV, or 14% of r²SCAN+rVV10's value."}], "notes": ["In optB88-vdW the atoms' moments differ much from r²SCAN+rVV10's in the products on the surface.", "In rev-vdW-DF2 the atoms' moments differ much from r²SCAN+rVV10's in the products on the surface."], "states": [{"state": "the reaction's top", "energy_eV": -5.38, "lengths_Å": {"Ru227–O231": 2.36, "O231–Ru77": 2.01}, "height_of_its_Ru_above_the_undisturbed_layer's_highest_heavy_atom_Å": -8.1, "bonded_neighbours_Å": {"Ru77": "O231 2.01, O228 2.07, 10 Ru at 2.54 to 2.95", "Ru227": "O229 1.70, O228 2.00, O230 2.01, O231 2.36, Ru82 2.36, Ru81 2.94, Ru77 2.95", "O231": "Ru77 2.01, Ru81 2.02, Ru76 2.12, Ru227 2.36"}, "bader_charges_e": {"Ru77": 0.43, "Ru227": 1.32, "O231": -0.98}, "moments_muB": {"cell": 0.38, "Ru77": 0.0, "Ru227": 0.41, "O231": 0.0}, "work_function_eV": 3.58, "dipole_e_Å": 1.36}, {"state": "the products on the surface", "energy_eV": -5.48, "lengths_Å": {"Ru227–O231": 2.88, "O231–Ru77": 2.0}, "height_of_its_Ru_above_the_undisturbed_layer's_highest_heavy_atom_Å": -8.1, "bonded_neighbours_Å": {"Ru77": "O231 2.00, O228 2.09, 9 Ru at 2.53 to 2.85", "Ru227": "O229 1.70, O230 1.95, O228 1.96, Ru82 2.37, Ru81 3.13", "O231": "Ru76 1.98, Ru81 2.00, Ru77 2.00"}, "bader_charges_e": {"Ru77": 0.44, "Ru227": 1.3, "O231": -0.94}, "moments_muB": {"cell": 0.54, "Ru77": -0.02, "Ru227": 0.51, "O231": 0.0}, "work_function_eV": 3.56, "dipole_e_Å": 1.38}], "positions_Å": {"the reaction's top": "Ru76 12.12 0.77 12.31; Ru77 9.36 0.71 12.39; Ru78 6.82 0.79 12.33; Ru81 10.80 3.22 12.38; Ru82 8.04 3.15 12.25; Ru86 9.45 5.42 12.38; Ru227 8.77 2.74 14.45; O228 8.08 0.91 14.01; O229 7.82 3.35 15.71; O230 10.00 4.26 13.98; O231 10.67 1.62 13.61"}, "notes_on_the_results": {"doubts": ["Its saddle wasn't followed down to the reactants and the products."]}}], "not_searched": ["No further reaction was searched, since in the learned potential the precursor reacts freely with the face itself."], "rates": {"celsius": [150, 250, 350], "gas_pressure_Pa": 10, "log10_collisions_with_a_site_per_second": [4.3, 4.3, 4.2], "the_whole_molecule": {"vibrations": "estimated", "entropy_of_adsorption_J_per_mol_K_at_250_C_and_1_bar": -141, "desorption": {"log10_prefactor_per_second_at_250_C": 15.4, "arrhenius_activation_energy_eV_at_250_C": {"r²SCAN+rVV10": 1.07, "rev-vdW-DF2": 0.8, "optB88-vdW": 1.25}, "log10_rate_constant_per_second": {"r²SCAN+rVV10": [2.6, 5.1, 6.7], "rev-vdW-DF2": [5.8, 7.7, 8.9], "optB88-vdW": [0.5, 3.4, 5.3], "spread": [5.3, 4.3, 3.6]}}, "log10_share_of_sites_taken_if_it_did_not_react": {"r²SCAN+rVV10": [0.0, -0.9, -2.5], "rev-vdW-DF2": [-1.6, -3.4, -4.7], "optB88-vdW": [0.0, -0.1, -1.1], "spread": [1.6, 3.3, 3.6]}}, "reactions": [{"equation": "RuO₄ → RuO₃* + O*", "vibrations": "from the clean face and estimated", "over_its_transition_state_from_the_bound_molecule": {"log10_rate_constant_per_second": {"r²SCAN+rVV10": ["at once", "at once", "at once"], "rev-vdW-DF2": ["at once", "at once", "at once"], "optB88-vdW": ["at once", "at once", "at once"]}}, "log10_reverse_rate_constant_per_second": {"r²SCAN+rVV10": [11.3, 11.5, 11.7], "rev-vdW-DF2": [11.8, 12.0, 12.1], "optB88-vdW": [11.5, 11.7, 11.9], "spread": [0.5, 0.5, 0.4]}, "log10_chance_that_a_colliding_molecule_reacts_before_it_leaves": {"r²SCAN+rVV10": [0.0, 0.0, 0.0], "rev-vdW-DF2": [0.0, 0.0, 0.0], "optB88-vdW": [0.0, 0.0, 0.0], "spread": [0.0, 0.0, 0.0]}, "log10_rate_per_site_per_second": {"r²SCAN+rVV10": [4.3, 4.3, 4.2], "rev-vdW-DF2": [4.3, 4.3, 4.2], "optB88-vdW": [4.3, 4.3, 4.2], "spread": [0.0, 0.0, 0.0]}}]}}, "on_the_layer_with_one_molecule_missing": {"the_layer_alone": {"room_above_the_roomiest_site_Å": 3.4, "work_function_eV": 3.56, "dipole_e_Å": 1.4}, "binding": {"value": {"quantity": "adsorption energy of the whole precursor, which is negative where it binds", "eV": {"r²SCAN+rVV10": -4.35, "optB88-vdW": -3.7, "rev-vdW-DF2": -3.64}, "agreement": "The slab's 3 methods with dispersion agree on the sign, and span 0.71 eV, or 16% of r²SCAN+rVV10's value."}, "held_by": "bonding of its O to the face's Ru and bonding of its Ru to the face's Ru", "shortest_distances_Å": {"its O to the face's Ru": 1.92}, "height_of_its_Ru_above_the_undisturbed_layer's_highest_heavy_atom_Å": -2.8, "bader_charge_of_the_bound_molecule_e": -1.94, "notes_on_the_results": {"doubts": ["The search met a form of the layer that lies 0.23 eV below the one that it was given, and its energies count from that."]}}, "reactions": [{"sort": "scission of its Ru–O bond", "equation": "RuO₄ → RuO₃* + O*", "outcome": "DFT converged a saddle. On the way in between the inhibitors, the potential found no hump that lay above both its own top of the reaction and a level 1.1 eV under the gas. That top lies below the bound precursor, so no barrier from there was found.", "doubts": ["Some of these results are doubtful; see the notes after them."], "values": [{"quantity": "energy of the saddle, from the layer and the gas apart", "eV": {"r²SCAN+rVV10": -5.15, "optB88-vdW": -4.64, "rev-vdW-DF2": -4.49}, "agreement": "The slab's 3 methods with dispersion agree on the sign, and span 0.66 eV, or 13% of r²SCAN+rVV10's value."}, {"quantity": "that top less the same reaction's on the clean face, each from its own reactants apart, in its own cell and at its own best site, which needn't be the same one", "eV": {"r²SCAN+rVV10": 0.11, "optB88-vdW": -0.08, "rev-vdW-DF2": 0.05}, "agreement": "The slab's 3 methods with dispersion disagree on the sign, and span 0.19 eV, or 173% of r²SCAN+rVV10's value."}, {"quantity": "reaction energy with all the products on the surface, from the layer and the gas apart", "eV": {"r²SCAN+rVV10": -5.65, "optB88-vdW": -5.1, "rev-vdW-DF2": -5.0}, "agreement": "The slab's 3 methods with dispersion agree on the sign, and span 0.65 eV, or 12% of r²SCAN+rVV10's value."}], "notes": ["In optB88-vdW the atoms' moments differ much from r²SCAN+rVV10's in the products on the surface.", "In rev-vdW-DF2 the atoms' moments differ much from r²SCAN+rVV10's in the products on the surface."], "states": [{"state": "the reaction's top", "energy_eV": -5.15, "lengths_Å": {"Ru185–O189": 2.33, "O189–Ru82": 3.06}, "height_of_its_Ru_above_the_undisturbed_layer's_highest_heavy_atom_Å": -3.4, "bonded_neighbours_Å": {"Ru82": "O186 1.95, 10 Ru at 2.57 to 2.95", "Ru185": "O187 1.70, O186 1.84, O188 2.07, O189 2.33, Ru86 2.58, Ru87 2.68, Ru82 2.89", "O189": "Ru87 1.94, Ru83 2.05, Ru185 2.33"}, "bader_charges_e": {"Ru82": 0.3, "Ru185": 1.35, "O189": -0.91}, "work_function_eV": 4.03, "dipole_e_Å": 0.98}, {"state": "the products on the surface", "energy_eV": -5.65, "lengths_Å": {"Ru185–O189": 3.53, "O189–Ru82": 3.45}, "height_of_its_Ru_above_the_undisturbed_layer's_highest_heavy_atom_Å": -3.3, "bonded_neighbours_Å": {"Ru82": "O186 1.95, 10 Ru at 2.62 to 3.10", "Ru185": "O187 1.71, O186 1.85, O188 1.92, Ru86 2.37, Ru87 2.94, Ru82 3.10", "O189": "Ru83 2.01, Ru87 2.03, Ru88 2.03"}, "bader_charges_e": {"Ru82": 0.29, "Ru185": 1.36, "O189": -0.9}, "moments_muB": {"cell": 0.25, "Ru82": -0.12, "Ru185": 0.45, "O189": 0.0}, "work_function_eV": 4.06, "dipole_e_Å": 0.95}], "notes_on_the_results": {"doubts": ["Its saddle wasn't followed down to the reactants and the products.", "The search met a form of the layer that lies 0.23 eV below the one that it was given, and its energies count from that.", "The search took the layer to a still lower form. Relaxed alone in r²SCAN+rVV10, it lies 0.13 eV lower for the reaction's top and 0.12 eV lower for the products on the surface, and those energies count from it. No barrier to the layer's change was calculated."]}}, {"sort": "the reaction of a pose as DFT relaxed it", "equation": "RuO₄ → its products* (Ru–O parted)", "outcome": "A pose that the learned potential had reached from the gas, with springs keeping the precursor whole, reacted as DFT relaxed it. No barrier before that pose was searched for.", "values": [{"quantity": "reaction energy with all the products on the surface, from the layer and the gas apart", "eV": {"r²SCAN+rVV10": -5.7, "optB88-vdW": -4.83, "rev-vdW-DF2": -4.87}, "agreement": "The slab's 3 methods with dispersion agree on the sign, and span 0.87 eV, or 15% of r²SCAN+rVV10's value."}], "states": [{"state": "the products on the surface", "energy_eV": -5.7, "height_of_its_Ru_above_the_undisturbed_layer's_highest_heavy_atom_Å": -3.2, "bonded_neighbours_Å": {"Ru185": "O189 1.69, O187 1.82, O186 1.89, Ru82 2.56, Ru78 2.88, Ru77 2.95"}, "bader_charges_e": {"Ru185": 1.43}, "work_function_eV": 4.02, "dipole_e_Å": 0.98}], "positions_Å": {"the products on the surface": "Ru77 2.74 12.39 12.38; Ru78 -0.03 12.43 12.30; Ru81 4.11 14.77 12.31; Ru82 1.29 14.82 12.38; Ru86 2.69 17.24 12.36; Si143 -1.87 12.04 15.18; Ru185 1.23 13.59 14.62; O186 -0.17 12.37 14.29; O187 2.72 12.57 14.36; O188 2.78 15.64 13.48; O189 1.08 14.88 15.70"}, "notes_on_the_results": {"doubts": ["The search met a form of the layer that lies 0.23 eV below the one that it was given, and its energies count from that."]}}], "not_searched": ["No further reaction was searched, since in the learned potential the precursor reacts freely with the face itself."], "note_on_the_rates": "The bound precursor hardly leaves at these temperatures, so its metal is taken up however slowly it then reacts.", "rates": {"celsius": [150, 250, 350], "gas_pressure_Pa": 10, "log10_collisions_with_a_site_per_second": [4.3, 4.3, 4.2], "the_whole_molecule": {"vibrations": "estimated", "entropy_of_adsorption_J_per_mol_K_at_250_C_and_1_bar": -185, "desorption": {"log10_prefactor_per_second_at_250_C": 17.7, "arrhenius_activation_energy_eV_at_250_C": {"r²SCAN+rVV10": 4.33, "rev-vdW-DF2": 3.63, "optB88-vdW": 3.68}, "log10_rate_constant_per_second": {"r²SCAN+rVV10": [-33.9, -24.0, -17.3], "rev-vdW-DF2": [-25.5, -17.2, -11.6], "optB88-vdW": [-26.1, -17.7, -12.1], "spread": [8.4, 6.8, 5.7]}}, "log10_share_of_sites_taken_if_it_did_not_react": {"r²SCAN+rVV10": [0.0, 0.0, 0.0], "rev-vdW-DF2": [0.0, 0.0, 0.0], "optB88-vdW": [0.0, 0.0, 0.0], "spread": [0.0, 0.0, 0.0]}}, "reactions": [{"equation": "RuO₄ → RuO₃* + O*", "vibrations": "from the clean face and estimated", "over_its_transition_state_from_the_bound_molecule": {"log10_rate_constant_per_second": {"r²SCAN+rVV10": ["at once", "at once", "at once"], "rev-vdW-DF2": ["at once", "at once", "at once"], "optB88-vdW": ["at once", "at once", "at once"]}}, "log10_rate_per_site_per_second_if_it_were_the_only_reaction": {"r²SCAN+rVV10": [4.3, 4.3, 4.2], "rev-vdW-DF2": [4.3, 4.3, 4.2], "optB88-vdW": [4.3, 4.3, 4.2], "spread": [0.0, 0.0, 0.0]}}, {"equation": "RuO₄ → its products* (Ru–O parted)", "note": "No barrier was found on the path to its product, so its rate is an upper limit.", "vibrations": "estimated", "log10_chance_that_a_colliding_molecule_reacts_before_it_leaves": {"r²SCAN+rVV10": [0.0, 0.0, 0.0], "rev-vdW-DF2": [0.0, 0.0, 0.0], "optB88-vdW": [0.0, 0.0, 0.0], "spread": [0.0, 0.0, 0.0]}, "log10_rate_per_site_per_second_if_it_were_the_only_reaction": {"r²SCAN+rVV10": [4.3, 4.3, 4.2], "rev-vdW-DF2": [4.3, 4.3, 4.2], "optB88-vdW": [4.3, 4.3, 4.2], "spread": [0.0, 0.0, 0.0]}}]}}, "notes_on_the_results": {"doubts": ["Of the full layer's 3 molecules, 1 broke further than its equation says, as it was packed."]}, "run_times": ["annealing of the layer with the learned potential PET-MAD and D3(BJ), 2 runs (184 to 226 atoms): 1,309 to 2,804 s each on 16 vCPUs (AMD EPYC, Intel Xeon).", "search for the precursor's poses on the layer with the learned potential PET-MAD and D3(BJ), 2 runs (189 to 231 atoms): 879 to 1,054 s each on 16 vCPUs (AMD EPYC, Intel Xeon).", "search for the precursor's reaction in the layer with the learned potential PET-MAD and D3(BJ), 2 runs (189 to 231 atoms): 4,261 to 5,137 s each on 16 vCPUs (AMD EPYC).", "r²SCAN+rVV10 relaxation of a molecule in the DFT code, with the learned potential PET-MAD choosing the steps (5 atoms): 27 s on 8 vCPUs (AMD EPYC).", "r²SCAN+rVV10 single point of a molecule in the DFT code, with a search for lower electronic states (5 atoms): 35 s on 8 vCPUs (AMD EPYC).", "r²SCAN+rVV10 relaxation, with the learned potential PET-MAD choosing the steps, 17 runs (184 to 231 atoms): 248 to 2,784 s each on 16 vCPUs (AMD EPYC, Intel Xeon).", "anneals by molecular dynamics, and relaxations with a learned potential, and not DFT, 4 runs (189 to 231 atoms): 85 to 156 s each on one shared H100.", "r²SCAN+rVV10 single point, with a search for lower electronic states, 10 runs (184 to 231 atoms): 1,695 to 10,468 s each on 16 vCPUs (AMD EPYC, Intel Xeon).", "a run of the DFT code that needed more memory, 2 runs (231 atoms): 2,620 to 2,906 s each on 16 vCPUs (Intel Xeon).", "r²SCAN+rVV10 single point, with a search for lower electronic states, 4 runs (231 atoms): 852 to 1,778 s each on 32 vCPUs (AMD EPYC, Intel Xeon).", "r²SCAN+rVV10 relaxation, with the learned potential PET-MAD choosing the steps, 2 runs (231 atoms): 829 to 870 s each on 32 vCPUs (AMD EPYC).", "r²SCAN+rVV10 search for a saddle in the DFT code, with the learned potential PET-MAD choosing the steps, 4 runs (189 to 231 atoms): 490 to 2,624 s each on 16 vCPUs (AMD EPYC, Intel Xeon).", "rev-vdW-DF2 single point, with a search for lower electronic states, 8 runs (184 to 226 atoms): 765 to 3,940 s each on 16 vCPUs (AMD EPYC, Intel Xeon).", "optB88-vdW single point, with a search for lower electronic states, 8 runs (184 to 226 atoms): 779 to 3,596 s each on 16 vCPUs (AMD EPYC, Intel Xeon).", "rev-vdW-DF2 single point of a molecule in the DFT code, with a search for lower electronic states (5 atoms): 14 s on 8 vCPUs (AMD EPYC).", "optB88-vdW single point of a molecule in the DFT code, with a search for lower electronic states (5 atoms): 13 s on 8 vCPUs (AMD EPYC).", "rev-vdW-DF2 single point, with a search for lower electronic states, 4 runs (189 to 231 atoms): 307 to 604 s each on 32 vCPUs (AMD EPYC, Intel Xeon).", "optB88-vdW single point, with a search for lower electronic states, 4 runs (189 to 231 atoms): 447 to 786 s each on 32 vCPUs (AMD EPYC)."]}